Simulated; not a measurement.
{"formula": "TlSc3(BO3)4", "space_group": "R32", "property": "Bader charges", "method": {"name": "r²SCAN, with Bader's analysis of the density", "program": "our DFT code", "known_error": "In our tests on over 100 crystals, our DFT code's and VASP's mean charges of an element differed by 0.01 e in the median, and by about 0.3 e at most, in perchlorates, where our DFT code's match a calculation with all the electrons."}, "notes": ["Sites are numbered by element in the order of the structure's list, and are given only where an element's atoms differ by 0.05 e or more.", "A Bader charge is not an oxidation state: in a salt it's usually smaller, and in an alloy it also counts how the atoms share the space.", "Our own script averages the atoms' charges, and gives any maximum of the density on a bond between two like atoms of a non-metal or metalloid to those atoms.", "The values leave out spin–orbit coupling.", "The remaining notes are on the crystal's structure and ground state.", "The gap in r²SCAN is typically 20 to 30% too narrow, by our tests."], "structure": {"cell": {"a": 9.768, "c": 7.836}, "sites": [["Tl", "3a", 0, 0, 0], ["Sc", "9d", 0.546, 0, 0], ["B", "3b", 0, 0, 0.5], ["B", "9e", 0.4571, 0, 0.5], ["O", "9e", 0.5962, 0, 0.5], ["O", "9e", 0.8597, 0, 0.5], ["O", "18f", 0.0162, 0.2069, 0.1745]], "relaxed_in": "r²SCAN", "starting_structure": "a calculated one from the Alexandria database"}, "values": {"mean_charges_e": {"Tl": 1.68, "Sc": 2.18, "B": 2.42, "O": -1.49}, "charges_of_unlike_sites_e": {"O1": -1.54, "O2": -1.53, "O3": -1.45}, "mean_basin_volumes_Å3": {"Tl": 16.7, "Sc": 8.4, "B": 1.5, "O": 14.0}}, "ground_state": {"method": "r²SCAN", "program": "our DFT code", "energy_above_hull_meV_per_atom": 21, "magnetic_order": "none"}, "run_times": {"this_property": ["Our DFT code, r²SCAN single point with Bader charges (20 atoms, 176 k-points): 49 s on 4 vCPUs (Intel Xeon)."]}}